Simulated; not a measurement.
{"material": "amorphous Ge₃₂S₃₉Te₂₉", "family": "selector and phase-change alloys", "design": {"base": "Ge", "second": "Te", "second_percent": 29, "third": "S", "third_percent": 39, "fourth": null, "fourth_percent": 0}, "nominal_atomic_percent": {"Ge": 32.0, "S": 39.0, "Te": 29.0}, "method": "One cell of this glass, which learned potentials quenched from the melt and DFT then relaxed. One cell's values scatter about the glass's. The melts were cooled under a load, which was chosen to bring six trial glasses near their measured densities. So fast a quench leaves more disorder than a real glass has, and the composition may really crystallise or unmix. The cells were relaxed in r²SCAN+rVV10 at one k-point, without spin, first by VASP and then more tightly by our DFT code, which moved this cell's atoms by up to 0.30 Å. The density, the neighbours, the spectrum and HSE06's levels are our DFT code's, of the cells as it left them. The moduli, the formation energy and any dielectric constant are VASP's, of the cells as VASP had left them. A cell counts as relaxed if no force is over 0.15 eV/Å. A learned potential proposes how the ions follow a strain or a field, and directions in which it slides are pinned. That can leave one cell's modulus a fifth too high. The moduli are Voigt's averages, an upper bound. Neighbours are counted within 0.4 Å of the sum of their covalent radii but not across four-membered rings, and their means are over the atoms. The mean bond length averages each kind of bond's median. The formation energy is from the elements' crystals and molecules, whose runs had their own cutoff and k-meshes, with no correction. The electrons' responses are plain r²SCAN's. The spectrum is our DFT code's, of independent electrons on a 2×2×2 mesh, with the empty bands raised by HSE06's shift. Tauc's line is fitted where α is 100,000 to 400,000 per cm. The index is at 1550 nm, from that spectrum alone. The index leaves out the defects' absorption, below the Tauc gap or under 0.25 eV in r²SCAN. From that cut up to the foot of the range of Tauc's fit, or to 0.2 eV above the cut if that is higher, ε₂ is capped by a curve of Tauc's form, (1 − cut/E)², which is scaled to meet the spectrum there, so that ε₂ falls to zero with no step. That shape is a choice. The cut, and the share of ε₂ that the cap keeps, are the whole glass's. A nearly gapless cell's index can be a fifth from the others'. In plain r²SCAN this cell's gap is 0.41 eV at Γ, but 0.31 eV on the spectrum's mesh, so a gap at Γ overstates its band gap.", "check_against_measurements": {"summary": "Against measurements on chalcogenide films and glasses, this method's mean error, and its root-mean-square error in a change, were: density 3% low and 4% (32 cases, and 1 with no value); Young's modulus 14% low and 20% (32 cases); index 7% high and 11% (18 cases); dielectric constant κ 4% high and 24% (8 cases, and 2 with no value); Tauc gap 22% low and 29% (27 cases). Over amorphous materials of all sorts, they were 1% high and 2% for 50 bond lengths, and 1% high and 13% for 53 coordination numbers. Between like materials the Tauc gap did no better than predicting no change. There were too few cases to judge dielectric constant κ. No formation energy or thermal conductivity was compared. The check didn't have the cap on the spectrum, or our DFT code's relaxation, spectra and levels, so the errors with those are untested.", "properties": {"density": {"bar": "met", "least_change_taken_as_resolved": "10%"}, "Young's modulus": {"bar": "missed, with an error in a change of 20%, against a bar of 13% and 44% for predicting no change", "least_change_taken_as_resolved": "22%"}, "refractive index": {"bar": "missed, with an error in a change of 11%, against a bar of 3.5% and 22% for predicting no change", "least_change_taken_as_resolved": "13%"}, "mean bond length": {"bar": "missed, with an error in a change of 2.7% among films, against a bar of 2% and 22% for predicting no change", "least_change_taken_as_resolved": "4%"}, "mean coordination number": {"bar": "missed, with an error in a change of 13% (15% among films), against a bar of 10% and 69% for predicting no change", "least_change_taken_as_resolved": "17%"}}, "failed": {"Tauc gap, between like materials": "an error in a change of 29%, against a bar of 9% and 24% for predicting no change"}}, "atoms_in_the_cell": {"Ge": 32, "S": 39, "Te": 29}, "density_g_per_cm3": 4.015, "youngs_modulus_gpa": null, "mean_coordination": 2.66, "mean_bond_length_angstrom": 2.393, "formation_energy_ev_per_atom": -0.15, "refractive_index": 2.76, "tauc_gap_ev": 1.244, "bulk_modulus_gpa": null, "shear_modulus_gpa": null, "hse06_gap_between_levels_at_gamma_ev": 0.757, "failures": ["It gave no response to a field. As VASP had left it, its gap in r²SCAN is under 0.25 eV, which is too narrow for a finite field."], "structure_from_the_learned_potential": {"cubic_cell_side_angstrom": 14.399, "positions_angstrom": {"Ge": [[13.161, 7.983, 1.521], [11.466, 5.33, 9.618], [3.979, 1.81, 0.175], [2.7, 4.609, 10.171], [7.282, 12.973, 14.106], [1.175, 6.889, 6.147], [2.693, 8.536, 4.261], [12.44, 6.611, 12.724], [3.539, 2.742, 7.577], [12.044, 1.514, 5.811], [6.654, 11.071, 7.822], [3.854, 5.47, 12.958], [11.718, 11.566, 8.834], [0.465, 1.406, 0.626], [4.365, 11.388, 5.343], [12.696, 4.515, 1.079], [6.042, 7.648, 0.469], [13.764, 5.33, 8.691], [9.967, 0.523, 12.273], [2.58, 7.707, 0.794], [13.483, 9.703, 11.149], [7.17, 0.85, 0.678], [8.915, 11.082, 11.619], [7.064, 13.746, 5.563], [9.799, 2.404, 0.521], [12.013, 13.385, 11.283], [13.643, 3.993, 6.562], [8.653, 9.954, 1.511], [2.46, 13.918, 12.27], [10.514, 13.353, 5.493], [8.278, 4.943, 8.319], [6.09, 2.805, 6.165]], "S": [[10.598, 0.453, 7.144], [2.224, 2.539, 1.375], [13.29, 13.018, 9.36], [12.048, 9.445, 9.446], [0.206, 7.305, 8.103], [13.815, 6.014, 2.32], [2.091, 5.755, 14.263], [11.43, 1.424, 13.798], [3.348, 7.515, 6.135], [11.902, 0.076, 4.109], [9.5, 12.871, 13.662], [3.342, 6.608, 11.076], [3.084, 6.892, 2.808], [10.66, 6.429, 11.408], [6.193, 10.191, 5.813], [13.222, 4.604, 13.318], [14.136, 7.623, 11.737], [5.031, 13.446, 4.695], [0.825, 4.879, 5.247], [3.17, 4.886, 8.003], [4.251, 8.85, 14.261], [3.515, 10.443, 3.487], [5.855, 5.64, 13.895], [11.555, 7.799, 14.384], [13.32, 2.511, 1.871], [3.989, 2.688, 5.382], [3.793, 14.025, 14.065], [8.938, 1.002, 2.029], [5.464, 1.643, 1.867], [7.564, 1.497, 5.181], [7.357, 13.218, 7.711], [10.203, 6.011, 7.919], [8.674, 12.835, 4.322], [0.51, 8.526, 4.746], [11.669, 3.69, 5.486], [10.048, 12.576, 9.993], [5.627, 2.204, 8.278], [0.441, 4.285, 10.313], [14.114, 1.797, 6.638]], "Te": [[12.493, 11.26, 12.888], [6.613, 11.513, 1.764], [8.272, 9.431, 9.041], [8.632, 2.51, 9.23], [1.442, 10.353, 10.254], [5.94, 8.07, 9.879], [6.398, 12.265, 11.806], [8.883, 8.171, 3.378], [1.615, 14.235, 3.826], [6.254, 7.395, 3.064], [10.866, 11.319, 1.68], [3.986, 3.038, 12.07], [12.08, 9.512, 3.357], [2.493, 11.565, 7.137], [0.309, 1.048, 12.421], [0.725, 9.472, 0.74], [7.845, 2.481, 13.156], [0.368, 12.377, 5.376], [2.314, 11.35, 12.604], [11.139, 11.018, 6.399], [8.163, 8.598, 13.73], [10.189, 4.699, 1.604], [1.971, 0.929, 8.599], [7.052, 5.194, 6.043], [7.158, 5.631, 10.516], [11.305, 2.733, 9.847], [4.578, 10.901, 9.276], [0.41, 13.378, 1.514], [4.005, 14.385, 10.195]]}}, "structure_relaxed_by_dft": {"cubic_cell_side_angstrom": 14.437, "positions_angstrom": {"Ge": [[13.198, 7.941, 1.565], [11.511, 5.488, 9.598], [4.086, 1.907, 0.238], [2.65, 4.65, 10.18], [7.334, 12.96, 14.288], [1.271, 6.874, 6.16], [2.748, 8.536, 4.256], [12.484, 6.644, 12.755], [3.701, 2.706, 7.63], [12.082, 1.524, 5.908], [6.636, 11.333, 7.899], [3.808, 5.46, 12.95], [11.718, 11.557, 8.837], [0.5, 1.41, 0.62], [4.278, 11.479, 5.381], [12.72, 4.499, 1.008], [6.046, 7.585, 0.416], [13.808, 5.39, 8.686], [9.835, 0.512, 12.252], [2.573, 7.622, 0.816], [13.499, 9.717, 11.158], [7.181, 0.779, 0.834], [9.109, 11.187, 11.843], [7.059, 13.83, 5.522], [9.832, 2.374, 0.443], [12.05, 13.461, 11.252], [13.695, 4.016, 6.588], [8.701, 9.864, 1.545], [2.549, 13.827, 12.438], [10.46, 13.448, 5.556], [8.307, 5.096, 8.244], [6.192, 2.852, 6.138]], "S": [[10.536, 0.535, 7.193], [2.249, 2.396, 1.544], [13.284, 13.041, 9.295], [12.104, 9.436, 9.422], [0.405, 7.29, 8.163], [13.837, 5.945, 2.314], [2.091, 5.66, 14.336], [11.404, 1.5, 13.619], [3.436, 7.526, 6.132], [11.936, 0.062, 4.219], [9.563, 12.939, 13.754], [3.246, 6.639, 11.112], [3.145, 6.859, 2.828], [10.704, 6.526, 11.416], [6.085, 10.292, 6.0], [13.269, 4.623, 13.292], [14.189, 7.668, 11.783], [4.975, 13.545, 4.785], [0.876, 4.859, 5.282], [3.211, 4.83, 8.033], [4.212, 8.744, 14.242], [3.582, 10.446, 3.494], [5.838, 5.573, 13.849], [11.606, 7.805, 0.0], [13.261, 2.461, 1.738], [4.065, 2.705, 5.425], [3.902, 14.077, 14.159], [9.086, 0.942, 1.991], [5.485, 1.487, 2.037], [7.617, 1.524, 5.124], [7.46, 13.397, 7.693], [10.249, 6.167, 7.893], [8.661, 12.892, 4.294], [0.562, 8.487, 4.759], [11.763, 3.688, 5.457], [10.082, 12.585, 10.048], [5.812, 2.279, 8.281], [0.413, 4.221, 10.269], [14.104, 1.818, 6.861]], "Te": [[12.517, 11.302, 12.887], [6.639, 11.409, 1.832], [8.14, 9.655, 9.189], [8.696, 2.786, 9.441], [1.409, 10.376, 10.257], [5.824, 8.289, 10.024], [6.509, 12.209, 11.98], [8.953, 7.997, 3.323], [1.482, 14.254, 3.795], [6.253, 7.431, 3.013], [10.92, 11.251, 1.767], [3.762, 3.047, 11.991], [12.056, 9.402, 3.414], [2.191, 11.759, 6.944], [0.416, 0.961, 12.437], [0.756, 9.43, 0.902], [7.746, 2.351, 13.242], [0.265, 12.088, 4.995], [2.35, 11.261, 12.633], [10.898, 11.062, 6.46], [8.154, 8.582, 13.735], [10.198, 4.689, 1.496], [2.198, 0.903, 8.762], [7.197, 5.223, 5.895], [7.081, 5.85, 10.382], [11.417, 2.896, 9.751], [4.385, 11.504, 9.224], [0.321, 13.419, 1.449], [4.291, 14.236, 10.234]]}}, "structure_as_vasp_had_left_it": {"cubic_cell_side_angstrom": 14.438, "positions_angstrom": {"Ge": [[13.176, 7.939, 1.558], [11.512, 5.468, 9.597], [4.1, 1.984, 0.259], [2.682, 4.695, 10.154], [7.292, 12.968, 14.252], [1.26, 6.88, 6.147], [2.724, 8.538, 4.224], [12.457, 6.634, 12.759], [3.674, 2.692, 7.621], [12.069, 1.525, 5.885], [6.639, 11.217, 7.848], [3.792, 5.496, 12.926], [11.752, 11.584, 8.865], [0.54, 1.433, 0.662], [4.312, 11.443, 5.345], [12.713, 4.486, 1.022], [6.018, 7.618, 0.41], [13.815, 5.384, 8.686], [9.823, 0.535, 12.255], [2.542, 7.644, 0.782], [13.508, 9.735, 11.21], [7.167, 0.775, 0.836], [9.112, 11.207, 11.839], [7.065, 13.789, 5.542], [9.826, 2.355, 0.479], [12.06, 13.497, 11.27], [13.685, 4.018, 6.579], [8.676, 9.879, 1.549], [2.574, 13.945, 12.413], [10.474, 13.421, 5.552], [8.317, 5.064, 8.218], [6.179, 2.817, 6.14]], "S": [[10.544, 0.514, 7.187], [2.271, 2.436, 1.606], [13.32, 13.069, 9.328], [12.136, 9.459, 9.451], [0.392, 7.298, 8.154], [13.833, 5.946, 2.313], [2.056, 5.684, 14.294], [11.399, 1.482, 13.649], [3.428, 7.536, 6.104], [11.926, 0.056, 4.196], [9.534, 12.937, 13.736], [3.254, 6.691, 11.088], [3.125, 6.864, 2.791], [10.682, 6.51, 11.405], [6.14, 10.253, 5.885], [13.239, 4.606, 13.296], [14.175, 7.663, 11.807], [4.983, 13.519, 4.767], [0.87, 4.86, 5.272], [3.231, 4.84, 8.0], [4.185, 8.775, 14.219], [3.519, 10.473, 3.465], [5.818, 5.607, 13.841], [11.568, 7.787, 0.006], [13.271, 2.448, 1.764], [4.053, 2.684, 5.412], [3.906, 14.16, 14.17], [9.077, 0.894, 2.0], [5.498, 1.524, 2.058], [7.619, 1.484, 5.141], [7.406, 13.321, 7.713], [10.259, 6.142, 7.878], [8.669, 12.845, 4.312], [0.539, 8.486, 4.74], [11.739, 3.695, 5.458], [10.098, 12.614, 10.044], [5.787, 2.243, 8.282], [0.449, 4.232, 10.268], [14.104, 1.815, 6.809]], "Te": [[12.507, 11.332, 12.922], [6.612, 11.428, 1.817], [8.218, 9.587, 9.12], [8.69, 2.746, 9.419], [1.447, 10.38, 10.372], [5.903, 8.324, 10.085], [6.498, 12.235, 11.926], [8.92, 8.014, 3.333], [1.607, 14.217, 3.825], [6.216, 7.457, 3.01], [10.899, 11.262, 1.77], [3.83, 3.103, 11.946], [12.048, 9.412, 3.411], [2.315, 11.648, 7.038], [0.431, 1.063, 12.479], [0.714, 9.445, 0.869], [7.751, 2.376, 13.265], [0.273, 12.233, 5.172], [2.322, 11.389, 12.728], [10.995, 11.051, 6.472], [8.134, 8.605, 13.729], [10.198, 4.662, 1.553], [2.151, 0.86, 8.698], [7.205, 5.183, 5.869], [7.058, 5.78, 10.343], [11.415, 2.87, 9.75], [4.44, 11.208, 9.214], [0.386, 13.427, 1.495], [4.203, 14.276, 10.252]]}}, "notes_on_the_results": {"why_null": "Values of youngs_modulus_gpa, bulk_modulus_gpa and shear_modulus_gpa that aren't known to be sound are left out."}, "run_times": ["melt and quench on a learned NEP in LAMMPS, and an anneal on PET-MAD-S 1.6, 6 runs (100 atoms): 2,361 to 2,422 s each on 4 vCPUs (AMD EPYC).", "r²SCAN+rVV10 relaxation in our DFT code, 6 runs (100 atoms): 62 to 128 s each on 8 vCPUs (AMD EPYC, Intel Xeon).", "r²SCAN optical spectrum and HSE06 levels in our DFT code, 6 runs (100 atoms): 85 to 170 s each on 16 vCPUs (AMD EPYC, Intel Xeon)."]}